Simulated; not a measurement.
{"case": "In in place of Al or Ga at the interface of Al₀.₂₅Ga₀.₇₅As on GaAs(001)", "method": "The results below are calculated by density functional theory, and not measured. Each follows the name of its functional. The learned potential PET-MAD relaxed 92 starting structures. From its lowest, r²SCAN in our DFT code (PAW, 500 eV, Gaussian smearing of 0.1 eV) relaxed 8 to 0.02 eV/Å on a shifted 3×3 k-mesh, and gave the listed sites' values on 5×5. The cell keeps the clean superlattice's size. HSE06, also in our DFT code, ran on the whole cell at r²SCAN's structures. Its value is its difference from r²SCAN on 2×2, added to r²SCAN's. Taking that on 2×2 with another shift instead moves the energies and shifts that are given by up to 0.01 eV. Band edges are the bulk crystal's in the same functional, placed in the cell by the potential at its atoms. For the lower density, only each region's lowest site, and any undistorted rival of a distorted one, were relaxed again by r²SCAN in a wider cell, with spin where they had it and values on 3×3. The meshes leave a change of under about 0.03 eV between the densities unresolved. A site has spin only where a moment is given. Nothing has spin–orbit coupling.", "check_against_measurements": "Eight partition energies, of B, P and As between Si or Ge and SiGe and of Be and Zn at junctions on GaAs and InP, were compared with values worked out from measured concentrations, after scaling to the measured alloy where that differed. r²SCAN had the preferred side right in all eight and missed them by 0.05 eV (root mean square), and HSE06 by 0.07 eV, against 0.12 eV for guessing no preference. Arsenic was tested only against Ge, and the values on Si are means over two ordered alloys, of which that with 25% Ge gave P no preference. No measurement tested the segregation energies to the interface itself, the shifts, the offsets, any interstitial, any other dopant or host, or any other sort of junction.", "numerical_checks": "In 13 cases at such junctions, r²SCAN single points in VASP came within 0.02 eV of our DFT code's for one segregation energy each and any shift, and a finer k-mesh moved those by up to 0.02 eV. A longer search found no lower site for that energy. In eight more, with Li, Na, Cu, Br, Tl, Pb, Sc and Cd, r²SCAN in VASP came within 0.03 eV.", "limits": "This is one ordered interface at 0 K, with one dopant atom in each cell. It has no steps, dislocations, vacancies, clusters or second phases, which can dominate a real sample, and nothing tests whether so much of the dopant would dissolve.", "interface": "Calculated figures here are r²SCAN's, unless another method is named. The cell is a coherent (001) superlattice of 28 Å of GaAs and 28 Å of Al₀.₂₅Ga₀.₇₅As, in the zinc-blende structure, at r²SCAN's lattice constant of GaAs (a = 5.667 Å). The Al₀.₂₅Ga₀.₇₅As has under 0.1% of strain. The Al₀.₂₅Ga₀.₇₅As is an ordered stand-in for the random alloy, in which every As has one Al and three Ga neighbours. Its cation planes are alternately half Al and pure Ga, and the boundary is taken at the plane of Ga before the first with Al. The atoms and the period were relaxed in r²SCAN from the ideal lattice's sites. No intermixed or stepped interface was tried, and there are no dislocations.", "definitions": "The segregation energy is that of the cell with In on the lowest site found at the interface, less that with it on the lowest found in one side's interior, both in place of Al or Ga. It is negative where the dopant prefers the interface, which reaches from about 3.5 Å under the boundary to 3.5 Å over it. The boundary is the height at which GaAs, below, meets Al₀.₂₅Ga₀.₇₅As. The energies in sites count from that lowest site at the interface. Every cell is neutral and has one dopant, so in an interior too the dopants form a sheet. Its carriers can pass to the other side, 1 to 2 nm away, so that reference isn't a bulk crystal's at a set Fermi level. The shift is the rise that the dopant gives to the bands of Al₀.₂₅Ga₀.₇₅As against those of GaAs, from the electrostatic potential at each side's deep atoms, followed along its slope to the boundary. Only one of the cell's two interfaces is doped. An offset is the edge of Al₀.₂₅Ga₀.₇₅As less that of GaAs. Sites that replace different atoms are compared at the chemical potentials that the crystals GaAs and AlGa₃As₄ set. It wasn't tried in place of As or as an interstitial, where it may lie lower.", "dopant_density_in_1e14_per_cm2": 1.56, "segregation_energy_eV": {"from the interior of GaAs": {"r2SCAN": -0.03, "HSE06": -0.03}, "from the interior of Al₀.₂₅Ga₀.₇₅As": {"r2SCAN": 0.0, "HSE06": 0.0}}, "band_offset_shift_eV": {"r2SCAN": 0.0, "HSE06": 0.0}, "lowest_site_at_the_interface": {"relaxed_in": "r2SCAN", "place": "the second atomic layer of Al₀.₂₅Ga₀.₇₅As", "sort": "in place of Ga", "height_over_the_boundary_A": 2.8, "neighbours": "4 As at 2.59 Å", "replaces_atom": 87}, "partition_energy_eV": {"inside Al₀.₂₅Ga₀.₇₅As less inside GaAs": {"r2SCAN": -0.03, "HSE06": -0.03}}, "band_offsets_eV": {"r2SCAN": {"clean": {"valence": -0.13, "conduction": 0.21}, "doped": {"valence": -0.13, "conduction": 0.21}}, "HSE06": {"clean": {"valence": -0.13, "conduction": 0.19}, "doped": {"valence": -0.13, "conduction": 0.19}}}, "at_a_lower_density_in_r2SCAN": {"dopant_density_in_1e14_per_cm2": 0.78, "segregation_energy_eV": {"from the interior of GaAs": -0.03, "from the interior of Al₀.₂₅Ga₀.₇₅As": 0.0}, "band_offset_shift_eV": 0.0, "neighbours_at_the_interface": "4 As at 2.60 Å"}, "sites": [{"relaxed_in": "r2SCAN", "place": "the interior of GaAs", "sort": "in place of Ga", "height_over_the_boundary_A": -14.2, "neighbours": "4 As at 2.58 to 2.59 Å", "replaces_atom": 37, "counts_as_the_interface": false, "energy_eV": {"r2SCAN": 0.03, "HSE06": 0.03}}, {"relaxed_in": "r2SCAN", "place": "the seventh atomic layer of GaAs", "sort": "in place of Ga", "height_over_the_boundary_A": -8.5, "neighbours": "4 As at 2.58 to 2.59 Å", "replaces_atom": 53, "counts_as_the_interface": false, "energy_eV": {"r2SCAN": 0.03}}, {"relaxed_in": "r2SCAN", "place": "the third atomic layer of GaAs", "sort": "in place of Ga", "height_over_the_boundary_A": -2.8, "neighbours": "4 As at 2.58 to 2.59 Å", "replaces_atom": 71, "counts_as_the_interface": true, "energy_eV": {"r2SCAN": 0.03}, "band_offset_shift_eV": {"r2SCAN": 0.0}}, {"relaxed_in": "r2SCAN", "place": "the first atomic layer of GaAs", "sort": "in place of Ga", "height_over_the_boundary_A": 0.0, "neighbours": "4 As at 2.59 Å", "replaces_atom": 77, "counts_as_the_interface": true, "energy_eV": {"r2SCAN": 0.02, "HSE06": 0.01}, "band_offset_shift_eV": {"r2SCAN": 0.01, "HSE06": 0.01}}, {"relaxed_in": "r2SCAN", "place": "the second atomic layer of Al₀.₂₅Ga₀.₇₅As", "sort": "in place of Ga", "height_over_the_boundary_A": 2.8, "neighbours": "4 As at 2.59 Å", "replaces_atom": 87, "counts_as_the_interface": true, "energy_eV": {"r2SCAN": 0.0, "HSE06": 0.0}, "band_offset_shift_eV": {"r2SCAN": 0.0, "HSE06": 0.0}}, {"relaxed_in": "r2SCAN", "place": "the second atomic layer of Al₀.₂₅Ga₀.₇₅As", "sort": "in place of Al", "height_over_the_boundary_A": 2.8, "neighbours": "4 As at 2.58 to 2.59 Å", "replaces_atom": 85, "counts_as_the_interface": true, "energy_eV": {"r2SCAN": 0.03}, "band_offset_shift_eV": {"r2SCAN": 0.0}}, {"relaxed_in": "r2SCAN", "place": "the interior of Al₀.₂₅Ga₀.₇₅As", "sort": "in place of Ga", "height_over_the_boundary_A": 11.3, "neighbours": "4 As at 2.59 Å", "replaces_atom": 109, "counts_as_the_interface": false, "energy_eV": {"r2SCAN": 0.0, "HSE06": 0.0}}, {"relaxed_in": "r2SCAN", "place": "the interior of Al₀.₂₅Ga₀.₇₅As", "sort": "in place of Al", "height_over_the_boundary_A": 14.2, "neighbours": "4 As at 2.58 Å", "replaces_atom": 117, "counts_as_the_interface": false, "energy_eV": {"r2SCAN": 0.04}}], "change_in_an_electrons_potential_energy": {"about": "In r²SCAN, with the dopant on that lowest site: the median over the other atoms in slices of 4 Å, against the deep atoms of GaAs.", "height_over_the_boundary_A": [-26, -22, -18, -14, -10, -6, -1, 2, 6, 10, 14, 18, 22, 26, 28], "eV": [0.0, 0.0, 0.0, 0.0, 0.0, 0.0, -0.01, 0.01, 0.0, 0.0, 0.0, 0.0, 0.0, 0.0, 0.0]}, "structures": {"about": "Cartesian positions in Å, both relaxed in r²SCAN. The doped one has the lowest site at the interface, and began from PET-MAD's relaxed structure. Atoms count from 1.", "cell": [[8.0147, 0.0, 0.0], [0.0, 8.0147, 0.0], [0.0, 0.0, 56.6979]], "boundary_z": 27.62, "clean": ["As 4.007 2.005 0.701", "As -0.001 6.013 0.701", "As 4.007 6.010 0.701", "As -0.001 2.002 0.701", "Ga -0.001 0.000 2.118", "Ga 4.007 4.007 2.118", "Ga 4.007 0.000 2.116", "Ga 0.000 4.007 2.116", "As 2.004 0.000 3.534", "As 6.011 4.007 3.534", "As 6.010 0.000 3.534", "As 2.003 4.007 3.534", "Ga 2.004 2.003 4.951", "Ga 6.011 6.011 4.951", "Ga 2.004 6.011 4.951", "Ga 6.011 2.004 4.951", "As 4.008 2.003 6.367", "As 0.000 6.011 6.368", "As 4.007 6.010 6.368", "As 0.000 2.003 6.367", "Ga 0.000 0.000 7.784", "Ga 4.007 4.007 7.784", "Ga 4.007 0.000 7.784", "Ga 0.000 4.007 7.784", "As 2.004 0.000 9.201", "As 6.011 4.007 9.201", "As 6.011 0.000 9.201", "As 2.004 4.007 9.201", "Ga 2.004 2.003 10.618", "Ga 6.011 6.011 10.618", "Ga 2.003 6.011 10.618", "Ga 6.011 2.004 10.618", "As 4.007 2.004 12.035", "As 0.000 6.011 12.035", "As 4.007 6.011 12.035", "As 0.000 2.004 12.034", "Ga -0.001 0.000 13.451", "Ga 4.007 4.008 13.451", "Ga 4.007 0.000 13.452", "Ga -0.001 4.007 13.451", "As 2.003 0.001 14.868", "As 6.010 4.008 14.868", "As 6.010 0.001 14.868", "As 2.003 4.008 14.868", "Ga 2.003 2.004 16.284", "Ga 6.010 6.012 16.285", "Ga 2.003 6.012 16.285", "Ga 6.010 2.005 16.284", "As 4.006 2.004 17.701", "As -0.001 6.012 17.701", "As 4.006 6.012 17.701", "As -0.001 2.005 17.701", "Ga -0.001 0.001 19.118", "Ga 4.006 4.008 19.118", "Ga 4.006 0.001 19.119", "Ga -0.001 4.008 19.118", "As 2.002 0.001 20.535", "As 6.009 4.008 20.535", "As 6.009 0.001 20.535", "As 2.002 4.008 20.535", "Ga 2.002 2.004 21.952", "Ga 6.009 6.011 21.952", "Ga 2.002 6.012 21.952", "Ga 6.010 2.004 21.952", "As 4.006 2.004 23.368", "As -0.002 6.011 23.368", "As 4.005 6.012 23.368", "As -0.002 2.005 23.368", "Ga -0.001 0.001 24.784", "Ga 4.006 4.008 24.784", "Ga 4.006 0.000 24.786", "Ga -0.001 4.008 24.786", "As 2.001 0.000 26.201", "As 6.008 4.007 26.201", "As 6.011 0.000 26.201", "As 2.004 4.007 26.201", "Ga 2.003 2.003 27.618", "Ga 6.010 6.011 27.618", "Ga 2.003 6.011 27.618", "Ga 6.010 2.003 27.618", "As 4.007 2.003 29.037", "As 0.000 6.011 29.037", "As 4.007 6.011 29.037", "As -0.001 2.003 29.037", "Al 0.000 0.000 30.454", "Al 4.008 4.007 30.453", "Ga 4.007 0.000 30.456", "Ga -0.001 4.007 30.456", "As 2.001 -0.001 31.872", "As 6.009 4.006 31.872", "As 6.013 -0.001 31.872", "As 2.006 4.006 31.872", "Ga 2.004 2.003 33.291", "Ga 6.011 6.010 33.291", "Ga 2.004 6.010 33.291", "Ga 6.011 2.003 33.291", "As 4.008 2.004 34.710", "As 0.000 6.012 34.710", "As 4.008 6.009 34.710", "As 0.000 2.002 34.710", "Al 0.000 0.000 36.127", "Al 4.007 4.007 36.127", "Ga 4.007 0.000 36.127", "Ga 0.000 4.007 36.127", "As 2.003 0.000 37.544", "As 6.010 4.007 37.545", "As 6.013 0.000 37.544", "As 2.006 4.007 37.544", "Ga 2.004 2.004 38.964", "Ga 6.011 6.011 38.964", "Ga 2.004 6.011 38.964", "Ga 6.011 2.003 38.964", "As 4.008 2.005 40.383", "As 0.000 6.013 40.383", "As 4.008 6.010 40.383", "As 0.000 2.002 40.383", "Al 0.000 0.000 41.800", "Al 4.007 4.008 41.800", "Ga 4.007 0.000 41.800", "Ga -0.001 4.007 41.800", "As 2.002 0.001 43.217", "As 6.009 4.008 43.217", "As 6.012 0.001 43.217", "As 2.005 4.008 43.217", "Ga 2.003 2.004 44.636", "Ga 6.010 6.011 44.637", "Ga 2.003 6.012 44.636", "Ga 6.010 2.004 44.636", "As 4.006 2.006 46.056", "As -0.001 6.013 46.056", "As 4.006 6.010 46.055", "As -0.001 2.003 46.055", "Al -0.001 0.000 47.473", "Al 4.006 4.008 47.473", "Ga 4.006 0.001 47.472", "Ga -0.001 4.008 47.472", "As 2.001 0.001 48.890", "As 6.008 4.008 48.890", "As 6.011 0.001 48.890", "As 2.003 4.008 48.890", "Ga 2.002 2.005 50.309", "Ga 6.010 6.012 50.309", "Ga 2.002 6.012 50.309", "Ga 6.010 2.004 50.309", "As 4.006 2.007 51.728", "As -0.001 6.014 51.728", "As 4.006 6.010 51.728", "As -0.001 2.002 51.728", "Al -0.001 0.001 53.147", "Al 4.006 4.008 53.147", "Ga 4.006 0.001 53.144", "Ga -0.001 4.008 53.144", "As 2.003 0.000 54.563", "As 6.010 4.008 54.563", "As 6.010 0.001 54.563", "As 2.003 4.007 54.563", "Ga 2.003 2.004 55.982", "Ga 6.010 6.011 55.982", "Ga 2.003 6.011 55.982", "Ga 6.011 2.004 55.982"], "doped": ["As 4.004 1.992 0.712", "As -0.004 6.000 0.712", "As 4.004 5.997 0.712", "As -0.004 1.989 0.712", "Ga -0.004 -0.013 2.127", "Ga 4.004 3.995 2.127", "Ga 4.004 -0.013 2.125", "Ga -0.004 3.995 2.125", "As 2.001 -0.013 3.540", "As 6.008 3.994 3.540", "As 6.007 -0.013 3.540", "As 2.000 3.994 3.540", "Ga 2.000 1.991 4.954", "Ga 6.008 5.998 4.954", "Ga 2.000 5.998 4.954", "Ga 6.008 1.991 4.954", "As 4.004 1.991 6.368", "As -0.004 5.998 6.368", "As 4.004 5.998 6.368", "As -0.004 1.991 6.368", "Ga -0.003 -0.013 7.782", "Ga 4.004 3.994 7.782", "Ga 4.004 -0.013 7.781", "Ga -0.003 3.994 7.782", "As 2.000 -0.013 9.196", "As 6.007 3.994 9.196", "As 6.007 -0.013 9.196", "As 2.000 3.994 9.196", "Ga 2.000 1.991 10.610", "Ga 6.007 5.998 10.610", "Ga 2.000 5.998 10.610", "Ga 6.007 1.991 10.610", "As 4.004 1.990 12.025", "As -0.003 5.999 12.024", "As 4.004 5.998 12.025", "As -0.003 1.990 12.024", "Ga -0.003 -0.013 13.438", "Ga 4.004 3.994 13.438", "Ga 4.004 -0.013 13.439", "Ga -0.003 3.994 13.437", "As 2.000 -0.013 14.853", "As 6.008 3.994 14.851", "As 6.008 -0.013 14.853", "As 1.999 3.994 14.851", "Ga 1.999 1.992 16.266", "Ga 6.009 5.997 16.266", "Ga 1.999 5.997 16.266", "Ga 6.009 1.992 16.266", "As 4.004 1.993 17.678", "As -0.003 5.997 17.683", "As 4.004 5.996 17.678", "As -0.003 1.992 17.683", "Ga -0.003 -0.013 19.096", "Ga 4.004 3.994 19.096", "Ga 4.004 -0.013 19.087", "Ga -0.003 3.994 19.100", "As 2.005 -0.013 20.504", "As 6.005 3.994 20.513", "As 6.003 -0.013 20.504", "As 2.002 3.994 20.513", "Ga 2.005 1.986 21.923", "Ga 6.003 6.003 21.923", "Ga 2.005 6.002 21.923", "Ga 6.003 1.986 21.923", "As 4.004 1.987 23.346", "As -0.004 6.009 23.327", "As 4.004 6.001 23.347", "As -0.003 1.980 23.327", "Ga -0.003 -0.013 24.760", "Ga 4.004 3.994 24.759", "Ga 4.004 -0.013 24.770", "Ga -0.003 3.994 24.715", "As 1.995 -0.013 26.185", "As 6.031 3.994 26.145", "As 6.013 -0.013 26.185", "As 1.977 3.994 26.144", "Ga 1.978 2.010 27.579", "Ga 6.029 5.979 27.579", "Ga 1.978 5.979 27.579", "Ga 6.030 2.010 27.579", "As 4.004 2.085 28.945", "As -0.003 5.999 29.038", "As 4.004 5.905 28.946", "As -0.003 1.991 29.039", "Al -0.002 -0.013 30.471", "Al 4.003 3.995 30.453", "In 4.004 -0.012 30.464", "Ga -0.004 3.995 30.464", "As 1.906 -0.013 31.979", "As 6.005 3.995 31.888", "As 6.103 -0.013 31.979", "As 2.002 3.995 31.888", "Ga 1.981 2.013 33.346", "Ga 6.026 5.977 33.346", "Ga 1.981 5.977 33.346", "Ga 6.027 2.013 33.346", "As 4.004 1.997 34.743", "As -0.004 5.976 34.784", "As 4.004 5.993 34.743", "As -0.003 2.013 34.784", "Al -0.004 -0.012 36.170", "Al 4.004 3.995 36.168", "Ga 4.004 -0.012 36.160", "Ga -0.004 3.995 36.214", "As 2.002 -0.013 37.583", "As 5.995 3.995 37.601", "As 6.006 -0.013 37.583", "As 2.012 3.995 37.601", "Ga 2.004 1.987 39.009", "Ga 6.003 6.003 39.009", "Ga 2.004 6.003 39.009", "Ga 6.003 1.987 39.009", "As 4.003 1.989 40.430", "As -0.004 6.002 40.421", "As 4.003 6.001 40.430", "As -0.004 1.988 40.421", "Al -0.004 -0.013 41.839", "Al 4.004 3.995 41.840", "Ga 4.004 -0.013 41.847", "Ga -0.004 3.995 41.835", "As 1.996 -0.013 43.256", "As 6.007 3.995 43.253", "As 6.011 -0.013 43.256", "As 2.000 3.995 43.253", "Ga 1.999 1.992 44.671", "Ga 6.008 5.997 44.671", "Ga 1.999 5.997 44.671", "Ga 6.008 1.992 44.671", "As 4.004 1.993 46.087", "As -0.004 5.999 46.089", "As 4.004 5.996 46.087", "As -0.004 1.990 46.089", "Al -0.004 -0.013 47.502", "Al 4.004 3.995 47.502", "Ga 4.004 -0.013 47.501", "Ga -0.004 3.995 47.504", "As 1.999 -0.013 48.916", "As 6.006 3.995 48.917", "As 6.008 -0.013 48.916", "As 2.002 3.995 48.917", "Ga 2.000 1.991 50.334", "Ga 6.007 5.998 50.334", "Ga 2.000 5.998 50.333", "Ga 6.007 1.991 50.333", "As 4.004 1.993 51.750", "As -0.004 6.001 51.750", "As 4.004 5.996 51.750", "As -0.004 1.989 51.750", "Al -0.004 -0.013 53.166", "Al 4.004 3.995 53.166", "Ga 4.004 -0.013 53.164", "Ga -0.004 3.995 53.163", "As 2.000 -0.013 54.579", "As 6.007 3.995 54.579", "As 6.007 -0.013 54.579", "As 2.000 3.995 54.579", "Ga 2.000 1.991 55.996", "Ga 6.007 5.998 55.996", "Ga 2.000 5.998 55.996", "Ga 6.007 1.991 55.996"]}, "run_times": ["r²SCAN relaxation in our DFT code, 9 runs (160 atoms): 256 to 494 s each on 16 vCPUs (AMD EPYC).", "search of the dopant's sites with the learned potential PET-MAD (160 atoms): 145 s on 16 vCPUs (Intel Xeon).", "r²SCAN single point in our DFT code, 12 runs (2 to 160 atoms): 5 to 126 s each on 16 vCPUs (AMD EPYC).", "r²SCAN single point in our DFT code, 13 runs (160 to 320 atoms): 199 to 492 s each on 32 vCPUs (AMD EPYC).", "HSE06 single point in our DFT code, 10 runs (160 atoms): 169 to 233 s each on 32 vCPUs (AMD EPYC).", "r²SCAN relaxation in our DFT code, 4 runs (320 atoms): 217 to 420 s each on 32 vCPUs (AMD EPYC).", "r²SCAN band edges of a bulk crystal in our DFT code, 4 runs (2 to 8 atoms): 2 to 15 s each on 16 vCPUs (AMD EPYC).", "HSE06 band edges of a bulk crystal in our DFT code, 2 runs (2 to 8 atoms): 8 to 34 s each on 16 vCPUs (AMD EPYC)."]}